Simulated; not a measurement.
{"formula": "ZnS", "space_group": "P6_3mc", "property": "phonon spectrum", "method": {"name": "harmonic phonons by finite displacements in r²SCAN", "program": "The DFT code for the forces and phonopy 4.13 for the interpolation, with our own scripts for the force constants and sums", "known_error": "In our tests of r²SCAN on insulators without moments, the highest optical frequency at Γ, without any longitudinal shift, was typically 1.3% from the measured one (91 crystals) and the entropy at 298 K 1.2% (62), with nine in ten within about 6 and 4%, but one soft polar mode was 30% too low."}, "notes": ["The force constants are from frozen waves at 12 distinct wavevectors, on a superlattice that is at least 15 Å across.", "The LO–TO splitting is from Born charges and ε∞ found by perturbation theory with r²SCAN.", "The optical frequencies at Γ are without the shift of the longitudinal modes.", "The sums over the modes are given whether or not the crystal survives to each temperature, and leave out anharmonicity and thermal expansion.", "An instability between the calculated wavevectors could be missed, as could a weak one to a uniform strain.", "The Debye temperature is that of a Debye spectrum with the same mean frequency, and can lie far from the usual one, which rests on the sound waves.", "The dispersion's lines are in the reciprocal axes of the conventional cell, and run from Γ up to the wave that doubles the primitive cell. A point with * is interpolated, which is least sure for the lowest branches, and can make a real mode imaginary. At ζ = 0 the longitudinal modes have their shift for that direction.", "The remaining notes are on the crystal's structure and ground state.", "The gap in r²SCAN is typically 20 to 30% too narrow, by our tests."], "values": {"has_imaginary_modes": false, "highest_frequency_cm-1": 343, "optical_frequencies_at_gamma_cm-1": [72, 72, 196, 271, 276, 276, 282, 282, 339], "highest_longitudinal_frequency_at_gamma_cm-1": 343, "frequencies_at_zone_boundary_cm-1": {"A": [58, 58, 58, 58, 143, 143, 278, 278, 278, 278, 340, 340], "M": [71, 93, 99, 115, 181, 196, 289, 294, 305, 311, 327, 340], "L": [87, 87, 88, 88, 202, 202, 297, 297, 304, 304, 331, 331]}, "dispersion_cm-1": {"(ζ, 0, 0)": {"ζ = 0": [0, 0, 0, 72, 72, 195, 271, 276, 282, 282, 339, 342], "ζ = 1/8*": [33, 33, 69, 77, 94, 190, 273, 277, 286, 292, 338, 341], "ζ = 1/4": [57, 63, 88, 115, 127, 187, 280, 282, 295, 306, 335, 340], "ζ = 3/8*": [68, 87, 93, 117, 165, 193, 287, 289, 302, 310, 331, 341], "ζ = 1/2": [71, 93, 99, 115, 181, 196, 289, 294, 305, 311, 327, 340]}, "(ζ, ζ, 0)": {"ζ = 0": [0, 0, 0, 72, 72, 195, 271, 276, 282, 282, 339, 342], "ζ = 1/6*": [71, 77, 99, 116, 133, 186, 282, 289, 299, 306, 336, 336], "ζ = 1/4": [95, 100, 112, 117, 165, 188, 294, 297, 311, 312, 330, 338], "ζ = 1/3*": [109, 110, 110, 118, 180, 180, 298, 298, 319, 319, 319, 340], "ζ = 1/2": [71, 93, 99, 115, 181, 196, 289, 294, 305, 311, 327, 340]}, "(0, 0, ζ)": {"ζ = 0": [0, 0, 0, 72, 72, 195, 276, 276, 282, 282, 339, 343], "ζ = 1/8*": [18, 18, 40, 71, 71, 192, 276, 276, 282, 282, 339, 343], "ζ = 1/4": [34, 34, 69, 69, 79, 183, 276, 276, 281, 281, 339, 342], "ζ = 3/8*": [47, 47, 65, 65, 113, 166, 277, 277, 279, 279, 339, 341], "ζ = 1/2": [58, 58, 58, 58, 143, 143, 278, 278, 278, 278, 340, 340]}}, "density_of_states": {"bin_width_cm-1": 20, "percent_of_modes": [0, 0, 2, 6, 15, 11, 1, 2, 4, 9, 0, 0, 0, 2, 20, 12, 16, 1]}, "mean_frequency_cm-1": 214, "mean_frequency_by_element_cm-1": {"Zn": 151, "S": 276}, "debye_temperature_of_the_mean_frequency_K": 410, "widest_gap_cm-1": 69, "branch_groups": [{"branches": 6, "range_cm-1": [0, 202], "kinetic_energy_percent": {"Zn": 84, "S": 16}}, {"branches": 6, "range_cm-1": [271, 343], "kinetic_energy_percent": {"S": 84, "Zn": 16}}], "zero_point_energy_meV_per_atom": 39.7, "vibrational_free_energy_meV_per_atom": {"50 K": 39, "100 K": 36, "200 K": 20, "298 K": -5, "600 K": -125, "1000 K": -342}, "vibrational_entropy_J_per_K_mol_atoms": {"50 K": 2.9, "100 K": 9.1, "200 K": 20.7, "298 K": 29.2, "600 K": 45.7, "1000 K": 58.2}, "isochoric_heat_capacity_J_per_K_mol_atoms": {"50 K": 5.8, "100 K": 12.7, "200 K": 20.1, "298 K": 22.5, "600 K": 24.3, "1000 K": 24.7}, "isochoric_specific_heat_at_298_K_J_per_g_K": 0.462, "mean_on_site_force_constant_N_per_m": {"Zn": 112, "S": 157}, "rms_displacement_along_one_axis_at_298_K_Å": {"Zn": 0.102, "S": 0.089}, "rms_displacement_along_one_axis_at_0_K_Å": {"Zn": 0.047, "S": 0.049}, "rms_displacement_by_axis_at_298_K_Å": {"Zn": {"c": 0.102, "perpendicular to c": 0.102}, "S": {"c": 0.088, "perpendicular to c": 0.09}}}, "measured": ["The measured heat capacity is 22.95 J/(K·mol of atoms), at 298 K (assessed by Robie and Hemingway, U.S. Geological Survey Bulletin 2131, 1995).", "The measured standard entropy is 29.4 J/(K·mol of atoms), at 298 K (assessed by Robie and Hemingway, U.S. Geological Survey Bulletin 2131, 1995).", "A measured heat capacity is at constant pressure, and so tends to lie above one at constant volume. It also includes any share of the spins and of the conduction electrons.", "A measured entropy includes any share of the spins and of the conduction electrons, and what expansion adds, which a value at a fixed volume leaves out.", "Measured on ZnS (F-43m): Debye temperature 339 K (calorimetric, low-temperature heat capacity).", "Measured on ZnS (cubic, F-43m): Debye temperature 330 K.", "Measured on ZnS (cubic, F-43m): Debye temperature 315 K (300 K).", "Measured on ZnS (sphalerite, F-43m): heat capacity 10.8 cal/(mol K), or 22.6 J/(K·mol of atoms) (298 K).", "Measured on ZnS (phase not stated): heat capacity 11 cal/(mol K).", "Measured on ZnS (cubic, F-43m): heat capacity 45.8 J/(mol K) (300 K).", "Measured on ZnS (F-43m): highest zone-centre phonon 277.5 cm⁻¹ (16 K, Raman scattering).", "Measured on ZnS (F-43m): highest zone-centre phonon 278 cm⁻¹ (at 16 K, by Raman scattering).", "Measured on ZnS (F-43m): highest zone-centre phonon 276.9 cm⁻¹ (inelastic neutron scattering at room temperature).", "Measured on ZnS (cubic, F-43m): standard entropy 57.7 J/(mol K) (298 K).", "Measured on ZnS (sphalerite, F-43m): standard entropy 57.7 J/(mol K) (298.15 K).", "Measured on ZnS (zincblende, F-43m): zone-centre LO phonon 352 cm⁻¹ (298 K).", "Measured on ZnS (cubic, F-43m): zone-centre LO phonon 352 cm⁻¹ (300 K).", "Measured on ZnS (cubic, F-43m): zone-centre LO phonon 43.2 meV, or 348 cm⁻¹."], "structure": {"cell": {"a": 3.806, "c": 6.245}, "sites": [["Zn", "2b", "1/3", "2/3", 0], ["S", "2b", "1/3", "2/3", 0.3743]], "relaxed_in": "r²SCAN", "starting_structure": "a measured one from the Crystallography Open Database"}, "ground_state": {"method": "r²SCAN", "program": "dft", "energy_above_hull_meV_per_atom": 0, "magnetic_order": "none"}, "notes_on_the_results": {"notes": ["The zone's boundary is listed only where a wave doubles the cell. The softest mode there has 72% of its kinetic energy on Zn and 28% on S, and moves the atoms mostly perpendicular to c. Zn moves furthest."]}, "run_times": {"this_property": ["r²SCAN single point, 15 runs: from 7 s (4 atoms, 384 k-points) to 18 s (8 atoms, 192 k-points) on 4 vCPUs (AMD EPYC), summing to 3.7 min.", "r²SCAN single point, 34 runs (16 atoms, 96 k-points): 9 to 15 s each on 16 vCPUs (AMD EPYC), summing to 6.8 min.", "r²SCAN DFPT permittivity and Born charges with their ground state (4 atoms, 245 k-points, further k-points of its own for the field's response): 11 s on 4 vCPUs (Intel Xeon 6975P-C).", "phonopy, phonon spectrum and thermal properties from given force constants (4 atoms): 2 s on 4 vCPUs (AMD EPYC).", "phonopy, phonon density of states from given force constants (4 atoms): 2 s on 4 vCPUs (AMD EPYC).", "phonopy, phonon dispersion from given force constants (4 atoms): 2 s on 4 vCPUs (AMD EPYC).", "Together these used 2.1 vCPU-hours."]}}